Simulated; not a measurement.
{"formula": "C6H14Cl4N2Pd", "space_group": "P-1", "property": "Bader charges", "method": {"name": "r²SCAN+rVV10, with Bader's analysis of the density", "program": "our DFT code", "known_error": "In our tests on over 100 crystals, our DFT code's and VASP's mean charges of an element differed by 0.01 e in the median, and by about 0.3 e at most, in perchlorates, where our DFT code's match a calculation with all the electrons."}, "notes": ["Sites are numbered by element in the order of the structure's list, and are given only where an element's atoms differ by 0.05 e or more.", "A Bader charge is not an oxidation state: in a salt it's usually smaller, and in an alloy it also counts how the atoms share the space.", "Our own script averages the atoms' charges, and gives any maximum of the density on a bond between two like atoms of a non-metal or metalloid to those atoms."], "caution": "The crystal's structure or ground state is in some doubt; see the notes after the results.", "values": {"mean_charges_e": {"N": -1.07, "H": 0.16, "Pd": 0.64, "C": 0.25, "Cl": -0.56}, "charges_of_unlike_sites_e": {"H1": 0.1, "H2": 0.11, "H3": 0.5, "H4": 0.09, "H5": 0.11, "H6": 0.1, "H7": 0.11, "H8": 0.11, "H9": 0.09, "H10": 0.11, "H11": 0.11, "H12": 0.13, "H13": 0.1, "H14": 0.49}, "mean_basin_volumes_Å3": {"N": 8.6, "H": 5.0, "Pd": 18.7, "C": 8.0, "Cl": 29.9}}, "structure": {"cell": {"a": 6.576, "b": 6.831, "c": 13.34, "alpha": 77.58, "beta": 81.57, "gamma": 72.54}, "sites": [["N", "2i", 0.179, 0.4867, 0.176], ["N", "2i", 0.4093, 0.329, 0.3213], ["H", "2i", 0.0329, 0.6569, 0.725], ["H", "2i", 0.0801, 0.3848, 0.7233], ["H", "2i", 0.084, 0.5534, 0.1153], ["H", "2i", 0.1429, 0.2888, 0.4241], ["H", "2i", 0.1755, 0.5462, 0.3965], ["H", "2i", 0.2117, 0.7675, 0.2012], ["H", "2i", 0.2141, 0.1917, 0.1414], ["H", "2i", 0.3618, 0.5607, 0.7828], ["H", "2i", 0.3477, 0.0542, 0.306], ["H", "2i", 0.3937, 0.6588, 0.1016], ["H", "2i", 0.4324, 0.2983, 0.0939], ["H", "2i", 0.4061, 0.9088, 0.7588], ["H", "2i", 0.5023, 0.3945, 0.6929], ["H", "2i", 0.5063, 0.2649, 0.3821], ["Pd", "1a", 0, 0, 0], ["Pd", "1b", 0, 0, 0.5], ["C", "2i", 0.0406, 0.4664, 0.2752], ["C", "2i", 0.1831, 0.411, 0.3636], ["C", "2i", 0.317, 0.2754, 0.1595], ["C", "2i", 0.3174, 0.6241, 0.1788], ["C", "2i", 0.4254, 0.1669, 0.2584], ["C", "2i", 0.4833, 0.5064, 0.256], ["Cl", "2i", 0.0604, 0.0324, 0.6611], ["Cl", "2i", 0.1581, 0.6918, 0.9389], ["Cl", "2i", 0.2567, 0.1502, 0.9041], ["Cl", "2i", 0.3387, 0.7698, 0.4851]], "relaxed_in": "r²SCAN+rVV10", "starting_structure": "a measured one from the Crystallography Open Database"}, "ground_state": {"method": "r²SCAN+rVV10", "program": "our DFT code", "energy_above_hull_meV_per_atom": 132, "magnetic_order": "none"}, "notes_on_the_results": {"notes": ["The remaining notes are on the crystal's structure and ground state.", "In our tests on crystals of molecules, so narrow a gap in r²SCAN+rVV10 was typically 25 to 40% narrower than HSE06's."]}, "run_times": {"this_property": ["Our DFT code, r²SCAN+rVV10 single point with Bader charges (54 atoms, 80 k-points): 30 s on 16 vCPUs (AMD EPYC)."]}}